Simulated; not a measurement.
{"formula": "RbKZn2Sb2", "space_group": "P-3m1", "property": "relaxed structure and formation energy", "method": {"name": "r²SCAN+rVV10", "program": "dft"}, "notes": ["A learned potential took the relaxation's first steps, and DFT finished it. No distortion of lower symmetry was looked for, except any that an order of spins or orbitals brings, so the crystal may be unstable against one.", "The values with spin–orbit coupling rest on a further run, with no atom moved. All the others leave it out.", "The hull is built from a list of measured and predicted phases of these elements, in the same method. Most of those were relaxed by a learned potential and then loosely by DFT, which in a few left the potential's cell as it was.", "The formation energy is relative to bcc Rb, bcc K, hcp Zn and rhombohedral Sb.", "Our list of phases has no other structure of this formula, so none was compared.", "Without spin–orbit coupling, a narrow gap in r²SCAN+rVV10 of a compound of Sb, Te, Hg or Tl can be too wide as well as too narrow.", "With spin–orbit coupling a gap in r²SCAN+rVV10 is usually too narrow, so it needn't be nearer the real one than the gap without."], "structure": {"cell": {"a": 4.519, "c": 10.738}, "sites": [["Rb", "1a", 0, 0, 0], ["K", "1b", 0, 0, 0.5], ["Zn", "2d", "1/3", "2/3", 0.2605], ["Sb", "2d", "1/3", "2/3", 0.7417]], "relaxed_in": "r²SCAN+rVV10", "before_relaxation": {"source": "a calculated one from the Open Quantum Materials Database", "space_group": "P-3m1", "cell": {"a": 4.58, "c": 10.969}, "sites": [["Rb", "1a", 0, 0, 0], ["K", "1b", 0, 0, 0.5], ["Zn", "2d", "1/3", "2/3", 0.2566], ["Sb", "2d", "1/3", "2/3", 0.7436]]}}, "values": {"formation_energy_eV_per_atom": -0.496, "energy_above_hull_meV_per_atom": 0, "cohesive_energy_eV_per_atom": 2.28, "band_gap_eV": 1.0, "gap_is_direct": true, "least_direct_gap_eV": 1.0, "density_g_per_cm3": 4.36, "volume_Å3_per_atom": 31.65, "magnetic_order": "none", "formation_energy_with_spin_orbit_eV_per_atom": -0.496, "band_gap_with_spin_orbit_eV": 0.82, "least_direct_gap_with_spin_orbit_eV": 0.82, "dimensions_of_bonding": 3, "is_polar": false, "nearest_neighbours_Å": {"Zn–Sb": 2.61, "K–Zn": 3.66, "Rb–Sb": 3.81}, "neighbours": {"Rb": "6 Sb at 3.81 Å, 6 Zn at 3.83 Å and 6 Rb at 4.52 Å", "K": "6 Zn at 3.66 Å, 6 Sb at 3.68 Å and 6 K at 4.52 Å", "Zn": "3 Sb at 2.61 Å, 3 K at 3.66 Å and 3 Rb at 3.83 Å", "Sb": "3 Zn at 2.61 Å, 3 K at 3.68 Å and 3 Rb at 3.81 Å"}, "lowest_mixture_of_other_formulas": [{"formula": "KZnSb", "space_group": "P6_3/mmc", "share_of_atoms": 0.5, "formation_energy_eV_per_atom": -0.499, "structure_is_from": "the Materials Project"}, {"formula": "RbZnSb", "space_group": "P6_3/mmc", "share_of_atoms": 0.5, "formation_energy_eV_per_atom": -0.491, "structure_is_by_analogy": true}], "energy_above_that_mixture_meV_per_atom": -1}, "notes_on_the_results": {"notes": ["The relaxed crystal is itself among the listed phases, one from Alexandria.", "No moments survive from a start with parallel spins.", "The band gap is direct, at Γ."], "on_the_method": {"known_error": "On compounds with a large volume per atom in our tests, it missed measured formation enthalpies by 0.06 eV per atom and volumes by 1.7% on average. Its competing phases and elements may have used any of our builds. Put on one zero, their energies agreed within 0.13 meV per atom in nine of ten, but about one magnetic run in fifty ended in another state."}}, "run_times": {"relaxation_and_ground_state": ["The learned potential PET-MAD, first guess at the structure, which DFT may not use (6 atoms): 12 s on 4 vCPUs (AMD EPYC).", "r²SCAN+rVV10 single point, 3 runs (6 atoms): from 5 s (50 k-points) to 13 s (75 k-points, spin-polarised) on 4 vCPUs (Intel Xeon), summing to 26 s.", "r²SCAN+rVV10 relaxation (6 atoms, 144 k-points, 5 steps): 17 s on 4 vCPUs (Intel Xeon).", "r²SCAN+rVV10 single point with band energies, 2 runs (6 atoms, 75 k-points): 5 s (bands at 4 k-points) and 9 s (bands at 54 k-points) on 4 vCPUs.", "r²SCAN+rVV10+SOC single point with band energies (6 atoms, 50 k-points, bands at 7 k-points): 9 s on 4 vCPUs (Intel Xeon).", "r²SCAN+rVV10+SOC single point with band energies (6 atoms, 50 k-points, with a search for the band edges over many further k-points): 5 s on 16 vCPUs (AMD EPYC).", "Together these used 6.5 vCPU-minutes."]}}